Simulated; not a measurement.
{"material": "amorphous Hf₆₀Zr₁₈Si₁₃Y₉ oxide", "family": "amorphous high-κ oxides", "design": {"base": "Hf", "second": "Si", "second_percent": 13, "third": "Y", "third_percent": 9, "fourth": "Zr", "fourth_percent": 18, "nitrogen": 0}, "nominal_atomic_percent": {"Hf": 20.3, "O": 66.16, "Si": 4.4, "Y": 3.05, "Zr": 6.09}, "method": "One cell of this glass, which learned potentials quenched from the melt and DFT then relaxed. One cell's values scatter about the glass's. Springs kept the hot anions from pairing. So fast a quench leaves more disorder than a real glass has, and the composition may really crystallise or unmix. VASP then calculated the cells in r²SCAN+rVV10 at one k-point, without spin. A cell counts as relaxed if no force is over 0.15 eV/Å. A learned potential proposes how the ions follow a strain or a field, and directions in which it slides are pinned. That can leave one cell's modulus a fifth too high. The moduli are Voigt's averages, an upper bound. Neighbours are counted within 1.32 times the cation's usual distance to its three nearest anions, and their means are over the cations. The mean bond length averages each kind of bond's median. The formation energy is from the elements' crystals and molecules, whose runs had their own cutoff and k-meshes, with no correction. The electrons' responses are plain r²SCAN's. The spectrum is of independent electrons on a finer mesh, with the empty bands raised by HSE06's shift. Tauc's line is fitted where α is 30,000 to 200,000 per cm, and no gap is given where it ends well below the cells' lowest transitions. The index is at 633 nm, from ε∞ in a finite field, with that spectrum's dispersion.", "check_against_measurements": {"summary": "Against measurements on dense films and bulk glasses of oxides and oxynitrides, this method's mean error, and its root-mean-square error in a change, were: density 1% low and 5% (45 cases); Young's modulus 18% low and 21% (29 cases); index 1% high and 3% (34 cases); dielectric constant κ 3% low and 37% (76 cases); Tauc gap 13% low and 23% (31 cases, and 1 with no value). Over amorphous materials of all sorts, they were 1% high and 2% for 50 bond lengths, and 1% high and 13% for 53 coordination numbers. No formation energy or thermal conductivity was compared.", "properties": {"density": {"bar": "met", "least_change_taken_as_resolved": "12%"}, "Young's modulus": {"bar": "missed, with an error in a change of 21% (23% among films), against a bar of 11% and 64% for predicting no change", "least_change_taken_as_resolved": "26%"}, "refractive index": {"bar": "missed, with an error in a change of 4.1% among films, against a bar of 3.5% and 19% for predicting no change", "least_change_taken_as_resolved": "7%"}, "dielectric constant κ": {"bar": "missed, with an error in a change of 37% (45% among films), against a bar of 15% and 90% for predicting no change", "least_change_taken_as_resolved": "57%"}, "Tauc gap": {"bar": "missed, with an error in a change of 23%, against a bar of 9% and 39% for predicting no change", "least_change_taken_as_resolved": "26%"}, "mean bond length": {"bar": "missed, with an error in a change of 2.7% among films, against a bar of 2% and 22% for predicting no change", "least_change_taken_as_resolved": "4%"}, "mean coordination number": {"bar": "missed, with an error in a change of 13% (15% among films), against a bar of 10% and 69% for predicting no change", "least_change_taken_as_resolved": "17%"}}}, "atoms_in_the_cell": {"Hf": 20, "O": 66, "Si": 4, "Y": 4, "Zr": 6}, "density_g_per_cm3": 7.463, "youngs_modulus_gpa": 115.553, "mean_coordination": 6.118, "mean_bond_length_angstrom": 2.086, "formation_energy_ev_per_atom": -3.649, "static_dielectric_constant": 17.851, "refractive_index": 2.033, "tauc_gap_ev": 5.496, "bulk_modulus_gpa": 87.242, "shear_modulus_gpa": 45.164, "electronic_dielectric_constant": 4.02, "hse06_gap_between_levels_at_gamma_ev": 5.507, "failures": [], "structure_from_the_learned_potential": {"cubic_cell_side_angstrom": 10.827, "positions_angstrom": {"Hf": [[10.71, 3.739, 5.354], [3.146, 0.692, 5.758], [4.53, 9.964, 1.964], [8.809, 9.557, 4.938], [6.953, 4.302, 6.395], [10.79, 4.715, 0.479], [4.073, 9.927, 8.565], [1.822, 0.032, 0.285], [4.265, 4.55, 9.037], [9.731, 0.461, 10.209], [1.096, 9.838, 7.927], [9.474, 1.228, 2.628], [3.582, 4.593, 5.725], [4.745, 5.388, 2.136], [7.788, 3.093, 0.718], [1.231, 5.991, 8.444], [4.284, 2.392, 0.545], [10.472, 7.858, 0.84], [6.011, 7.757, 4.639], [6.484, 0.2, 10.455]], "O": [[5.207, 1.029, 2.055], [2.22, 6.29, 6.122], [9.787, 3.066, 1.164], [10.287, 10.618, 3.897], [0.492, 6.569, 10.323], [6.444, 9.517, 1.203], [4.334, 0.067, 10.679], [0.8, 0.988, 9.607], [7.902, 8.184, 3.406], [2.488, 8.259, 4.614], [8.771, 3.486, 5.877], [5.141, 4.657, 7.252], [1.319, 4.729, 1.892], [0.143, 2.358, 6.817], [10.36, 8.167, 4.964], [2.649, 4.572, 7.787], [5.929, 5.993, 9.711], [5.859, 0.159, 8.5], [3.734, 2.661, 9.395], [8.532, 8.333, 6.787], [8.377, 0.415, 6.01], [4.951, 9.005, 3.548], [10.753, 5.254, 7.033], [2.329, 9.559, 9.629], [1.4, 10.285, 5.899], [10.628, 9.299, 10.092], [3.399, 6.399, 9.405], [8.217, 0.973, 0.767], [6.589, 4.284, 1.903], [10.638, 2.496, 3.739], [10.141, 5.524, 4.4], [7.646, 6.119, 5.303], [3.571, 5.642, 3.746], [2.618, 0.497, 7.808], [8.058, 10.158, 9.577], [8.96, 9.068, 1.233], [6.936, 2.326, 7.079], [2.778, 8.501, 7.415], [8.223, 4.683, 10.391], [3.208, 2.623, 6.177], [2.399, 0.701, 3.866], [6.783, 9.429, 5.444], [7.805, 5.422, 7.887], [1.767, 4.133, 4.7], [0.107, 7.805, 7.82], [0.796, 4.234, 9.526], [8.359, 7.213, 9.739], [10.019, 10.618, 7.958], [7.823, 2.463, 2.926], [5.238, 1.214, 4.929], [0.013, 0.41, 1.25], [6.216, 2.217, 10.572], [9.621, 6.136, 1.512], [4.61, 7.188, 5.938], [2.537, 9.834, 1.898], [0.75, 8.077, 2.443], [5.6, 4.018, 4.823], [4.333, 4.413, 0.301], [5.112, 8.485, 9.508], [4.482, 7.111, 0.948], [2.413, 1.827, 0.946], [7.942, 10.63, 3.178], [6.124, 6.478, 3.075], [8.957, 2.056, 9.249], [4.485, 10.193, 6.526], [4.155, 3.273, 2.557]], "Si": [[4.686, 7.102, 10.177], [7.589, 5.826, 9.433], [7.744, 9.333, 2.21], [3.06, 7.684, 6.036]], "Y": [[1.431, 6.284, 3.676], [1.787, 2.543, 8.32], [1.905, 2.76, 2.91], [8.154, 5.699, 3.114]], "Zr": [[6.306, 0.377, 6.437], [9.614, 6.697, 6.124], [1.272, 9.725, 3.832], [5.857, 2.466, 3.476], [9.115, 8.707, 8.643], [9.047, 1.841, 7.285]]}}, "structure_relaxed_by_dft": {"cubic_cell_side_angstrom": 10.787, "positions_angstrom": {"Hf": [[10.677, 3.717, 5.344], [3.133, 0.691, 5.728], [4.513, 9.891, 1.972], [8.78, 9.536, 4.926], [6.935, 4.304, 6.37], [10.745, 4.692, 0.463], [4.053, 9.877, 8.516], [1.847, 0.028, 0.285], [4.246, 4.538, 9.001], [9.685, 0.43, 10.198], [1.082, 9.837, 7.925], [9.437, 1.229, 2.617], [3.573, 4.592, 5.707], [4.725, 5.374, 2.123], [7.771, 3.059, 0.678], [1.23, 5.979, 8.403], [4.268, 2.394, 0.541], [10.405, 7.816, 0.826], [6.022, 7.695, 4.641], [6.439, 0.183, 10.42]], "O": [[5.199, 1.013, 2.036], [2.185, 6.281, 6.102], [9.773, 3.033, 1.153], [10.241, 10.595, 3.886], [0.479, 6.543, 10.271], [6.418, 9.459, 1.205], [4.288, 0.07, 10.653], [0.802, 0.902, 9.516], [7.889, 8.155, 3.403], [2.494, 8.247, 4.593], [8.736, 3.475, 5.843], [5.132, 4.639, 7.227], [1.312, 4.721, 1.884], [0.141, 2.341, 6.805], [10.359, 8.158, 4.932], [2.643, 4.563, 7.749], [5.918, 5.967, 9.707], [5.831, 0.161, 8.463], [3.726, 2.648, 9.353], [8.495, 8.298, 6.738], [8.337, 0.441, 5.968], [4.94, 8.944, 3.554], [10.713, 5.215, 7.01], [2.329, 9.499, 9.597], [1.374, 10.268, 5.896], [10.582, 9.248, 10.031], [3.394, 6.402, 9.366], [8.166, 0.957, 0.784], [6.535, 4.239, 1.846], [10.603, 2.491, 3.724], [10.109, 5.501, 4.383], [7.608, 6.095, 5.281], [3.563, 5.637, 3.736], [2.637, 0.496, 7.779], [8.014, 10.094, 9.569], [8.956, 9.103, 1.244], [6.912, 2.329, 7.069], [2.758, 8.475, 7.396], [8.238, 4.67, 10.352], [3.199, 2.618, 6.151], [2.388, 0.701, 3.84], [6.756, 9.391, 5.432], [7.786, 5.426, 7.868], [1.768, 4.123, 4.683], [0.092, 7.767, 7.775], [0.808, 4.207, 9.485], [8.332, 7.207, 9.766], [9.928, 10.58, 7.927], [7.823, 2.505, 2.916], [5.202, 1.212, 4.905], [0.026, 0.422, 1.236], [6.185, 2.209, 10.515], [9.573, 6.101, 1.517], [4.591, 7.132, 5.927], [2.52, 9.789, 1.9], [0.737, 8.044, 2.416], [5.593, 4.02, 4.789], [4.277, 4.417, 0.298], [5.14, 8.472, 9.483], [4.458, 7.124, 0.96], [2.387, 1.85, 0.919], [7.885, 10.612, 3.187], [6.127, 6.445, 3.044], [8.897, 2.046, 9.262], [4.466, 10.13, 6.481], [4.138, 3.263, 2.55]], "Si": [[4.679, 7.094, 10.148], [7.578, 5.819, 9.42], [7.717, 9.308, 2.214], [3.049, 7.665, 6.014]], "Y": [[1.416, 6.262, 3.65], [1.783, 2.529, 8.288], [1.892, 2.75, 2.893], [8.116, 5.59, 3.099]], "Zr": [[6.272, 0.377, 6.413], [9.615, 6.681, 6.091], [1.253, 9.678, 3.815], [5.845, 2.452, 3.452], [9.066, 8.671, 8.597], [9.005, 1.833, 7.281]]}}, "run_times": ["melt and quench on the learned potential PET-MAD-S 1.6 (with VASP's single points, to correct its pressure), 6 runs (98 to 101 atoms): 2,807 to 19,269 s each on 4 vCPUs (AMD EPYC, Intel Xeon).", "r²SCAN+rVV10 relaxation in VASP, 6 runs (98 to 101 atoms): 360 to 1,795 s each on 16 vCPUs (AMD EPYC, Intel Xeon).", "r²SCAN response to a field in VASP, 4 runs (98 to 101 atoms): 1,513 to 4,222 s each on 16 vCPUs (AMD EPYC, Intel Xeon).", "r²SCAN+rVV10 force constants in VASP, 4 runs (98 to 101 atoms): 752 to 935 s each on 16 vCPUs (AMD EPYC).", "r²SCAN+rVV10 elastic constants in VASP, 6 runs (98 to 101 atoms): 831 to 1,320 s each on 16 vCPUs (AMD EPYC, Intel Xeon).", "HSE06 levels in VASP, 4 runs (98 to 101 atoms): 311 to 332 s each on 16 vCPUs (AMD EPYC).", "r²SCAN optical spectrum in VASP, 4 runs (98 to 101 atoms): 689 to 883 s each on 16 vCPUs (AMD EPYC, Intel Xeon).", "r²SCAN response to a field in VASP (again, by damped steps, as the Born charges had missed their sum rule) (98 atoms): 3,789 s on 16 vCPUs (AMD EPYC)."]}